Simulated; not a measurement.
{"formula": "Sc3Rh4P4", "space_group": "Immm", "property": "orbital make-up of the electronic states", "method": {"name": "r²SCAN, with Löwdin's projections of the states", "program": "our DFT code", "known_error": "In our tests on 61 crystals, our DFT code and VASP agreed within 0.05 eV on a centre and 1 point on a share nine times in ten, but another choice of orbitals often changes a share by 10 to 60% of itself, and typically moves a centre by 0.1 eV, or by 0.3 for an early metal's d and 0.7 for a metal's p."}, "notes": ["Our DFT code projects the states on free atoms' orbitals, made orthogonal by Löwdin's method, and our own script averages over energy, so counts and shares are approximate.", "A shell's centre is the mean energy of the middle 80% of its filled states, over all its element's atoms, and its marks are the means around their 10% and 90% points. Its count includes its share of the bonds, so a formally empty shell has one too.", "Energies are from the Fermi level, and states are counted down to −12 eV, or −17 for Sc 3d and P 3p. A shell may have gaps between its marks, so its centre is a mean and needn't be a level. Weight in a distant band can pull a mark far out, and the centre too.", "Densities of states are of both spins, and are converged to about 5%, except beside narrow peaks and in dips. Those at the Fermi level are averaged over about 0.1 eV, so beside a steep edge they take in its tail.", "The rest of the states lies in shells that aren't named, such as most elements' outer s, or in no orbital, as between the atoms. Most metals' empty p shells aren't projected on, so their neighbours' counts and shares take in part of that weight.", "The d shell of Sc is wide enough to take in part of the neighbours' states, so its weight in the filled states and at the Fermi level can be too high."], "values": {"filled_shells": {"Sc 3d": {"electrons_per_atom": 1.9, "centre_eV": -2.72, "lower_mark_eV": -7.9, "upper_mark_eV": -0.4}, "Rh 4d": {"electrons_per_atom": 8.2, "centre_eV": -3.32, "lower_mark_eV": -6.0, "upper_mark_eV": -1.1}, "P 3p": {"electrons_per_atom": 3.7, "centre_eV": -4.82, "lower_mark_eV": -6.7, "upper_mark_eV": -1.4}}, "states_at_the_fermi_level_per_eV_per_atom": 0.38, "mean_states_per_eV_per_atom_in_ranges_from_the_fermi_level": {"−1.5 to 0 eV": 0.54, "−0.3 to 0 eV": 0.42, "0 to 0.3 eV": 0.31, "0 to 1.5 eV": 0.44}, "shares_at_the_fermi_level_percent": {"Rh 4d": 41, "Sc 3d": 31, "P 3p": 22, "the rest": 6}, "states_at_the_fermi_level_per_eV_per_atom_of_its_element": {"Sc 3d": 0.44, "Rh 4d": 0.43, "P 3p": 0.23}}, "structure": {"cell": {"a": 3.818, "b": 6.771, "c": 12.711}, "sites": [["Sc", "2a", 0, 0, 0], ["Sc", "4j", 0.5, 0, 0.3801], ["Rh", "8l", 0, 0.2961, 0.3265], ["P", "4h", 0, 0.1973, 0.5], ["P", "4i", 0, 0, 0.2209]], "relaxed_in": "r²SCAN", "starting_structure": "a calculated one from the Alexandria database"}, "ground_state": {"method": "r²SCAN", "program": "our DFT code", "energy_above_hull_meV_per_atom": 23, "magnetic_order": "none"}, "notes_on_the_results": {"notes": ["Within 1.5 eV of the Fermi level the density of states, per eV and atom and averaged over about 0.1 eV, is highest (0.84) at the lower end of that range. Within 1.5 eV of the Fermi level it is lowest (0.29) at +0.20 eV."]}, "run_times": {"this_property": ["Our DFT code, r²SCAN single point with density of states (11 atoms, 10×10×10 k-mesh, 18×18×18 k-mesh for the density of states): 50 s on 16 vCPUs (AMD EPYC)."]}}